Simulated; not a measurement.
{"formula": "Sc4PdSnO", "space_group": "Cmcm", "property": "relaxed structure and formation energy", "method": {"name": "r²SCAN", "program": "dft", "known_error": "On alloys and other crystals with few anions or none in our tests, it missed measured formation enthalpies by 0.05 eV per atom and volumes by 1.5% on average. Its competing phases and elements may have used any of our builds. Put on one zero, their energies agreed within 0.13 meV per atom in nine of ten, but about one magnetic run in fifty ended in another state."}, "notes": ["A learned potential took the relaxation's first steps, and DFT finished it. No distortion of lower symmetry was looked for, except any that an order of spins or orbitals brings, so the crystal may be unstable against one.", "The values with spin–orbit coupling rest on a further run, with no atom moved. All the others leave it out.", "The hull is built from a list of measured and predicted phases of these elements, in the same method. Most of those were relaxed by a learned potential and then loosely by DFT, which in a few left the potential's cell as it was.", "In our tests the cohesive energies of 22 transition metals missed by 0.4 eV per atom on average, and a compound carries its elements' errors in proportion.", "The states at the Fermi level are averaged over about 0.1 eV.", "A label such as Sc1 counts that element's sites, in the structure's order.", "Our list of phases has no other structure of this formula, so none was compared."], "structure": {"cell": {"a": 6.102, "b": 14.399, "c": 6.099}, "sites": [["Sc", "4c", 0, 0.0625, 0.25], ["Sc", "4c", 0, 0.4107, 0.25], ["Sc", "8d", 0.25, 0.25, 0], ["Pd", "4c", 0, 0.8813, 0.25], ["Sn", "4c", 0, 0.6092, 0.25], ["O", "4c", 0, 0.2556, 0.25]], "relaxed_in": "r²SCAN", "before_relaxation": {"source": "a calculated one from the Alexandria database", "space_group": "Cmcm", "cell": {"a": 6.125, "b": 14.531, "c": 6.114}, "sites": [["Sc", "4c", 0, 0.0636, 0.25], ["Sc", "4c", 0, 0.411, 0.25], ["Sc", "8d", 0.25, 0.25, 0], ["Pd", "4c", 0, 0.8813, 0.25], ["Sn", "4c", 0, 0.6087, 0.25], ["O", "4c", 0, 0.2548, 0.25]]}}, "values": {"formation_energy_eV_per_atom": -1.378, "energy_above_hull_meV_per_atom": 109, "cohesive_energy_eV_per_atom": 5.14, "band_gap_eV": 0.0, "states_at_fermi_level_per_eV_per_atom": 0.45, "unenhanced_sommerfeld_coefficient_mJ_per_K2_per_mol_of_atoms": 1.07, "density_g_per_cm3": 5.22, "volume_Å3_per_atom": 19.14, "magnetic_order": "none", "formation_energy_with_spin_orbit_eV_per_atom": -1.378, "band_gap_with_spin_orbit_eV": 0.0, "states_at_fermi_level_with_spin_orbit_per_eV_per_atom": 0.45, "dimensions_of_bonding": 3, "is_polar": false, "nearest_neighbours_Å": {"Sc–O": 2.16, "Sc–Pd": 2.61, "Sc–Sn": 2.86}, "neighbours": {"Sc1": "3 Pd (1 at 2.61 and 2 at 3.15 Å), 1 O at 2.78 Å, 2 Sn at 3.12 Å and 6 Sc (4 at 3.46 and 2 at 3.54 Å)", "Sc2": "1 O at 2.23 Å, 3 Sn (1 at 2.86 and 2 at 3.06 Å), 2 Pd at 3.08 Å and 4 Sc at 3.16 Å", "Sc3": "2 O at 2.16 Å (180° apart), 2 Pd at 2.87 Å, 2 Sn at 2.96 Å and 8 Sc (4 at 3.05, 2 at 3.16 and 2 at 3.46 Å)", "Pd": "9 Sc at 2.61 to 3.15 Å", "Sn": "9 Sc at 2.86 to 3.12 Å", "O": "6 Sc (4 at 2.16, 1 at 2.23 and 1 at 2.78 Å) [OSc₆ octahedron, uneven bonds]"}, "shortest_distances_of_other_pairs_Å": {"Pd–Sn": 3.92}, "lowest_mixture_of_other_formulas": [{"formula": "Sc5Sn3", "space_group": "P6_3/mcm", "share_of_atoms": 0.381, "formation_energy_eV_per_atom": -0.753, "structure_is_from": "the Materials Project"}, {"formula": "Sc3PdO", "space_group": "I4/mcm", "share_of_atoms": 0.357, "formation_energy_eV_per_atom": -1.711, "structure_is_by_analogy": true}, {"formula": "ScPd", "space_group": "Pm-3m", "share_of_atoms": 0.143, "formation_energy_eV_per_atom": -0.908, "structure_is_from": "the Materials Project"}, {"formula": "Sc2O3", "space_group": "Ia-3", "share_of_atoms": 0.119, "formation_energy_eV_per_atom": -3.857, "structure_is_from": "the Materials Project"}], "energy_above_that_mixture_meV_per_atom": 109}, "notes_on_the_results": {"notes": ["The formation energy is relative to hcp Sc (ferromagnetic in r²SCAN, unlike the real metal; the moments lower that metal by about 40 meV per Sc atom), fcc Pd (ferromagnetic in r²SCAN, unlike the real metal; the moments lower that metal by about 10 meV per Pd atom), grey Sn and O₂ molecules.", "No lower state came from starting with parallel or opposed spins. The first, coarse run had moments, which died in the relaxation."]}, "run_times": {"relaxation_and_ground_state": ["The learned potential PET-MAD, first guess at the structure, which DFT may not use (14 atoms): 14 s on 4 vCPUs (Intel Xeon).", "r²SCAN single point, 8 runs (14 atoms): from 29 s (120 k-points, light settings) to 64 s (120 k-points, spin-polarised, light settings) on 4 vCPUs (Intel Xeon), summing to 6.9 min.", "r²SCAN single point, 4 runs (14 atoms): from 12 s (320 k-points) to 47 s (120 k-points, spin-polarised, light settings) on 16 vCPUs (Intel Xeon), summing to 1.7 min.", "r²SCAN relaxation, 2 runs (14 atoms, 144 k-points, spin-polarised, 6 steps): 41 to 47 s each on 16 vCPUs (Intel Xeon).", "r²SCAN single point with band energies (14 atoms, 200 k-points, bands at 166 k-points): 23 s on 16 vCPUs (Intel Xeon).", "r²SCAN single point with density of states (14 atoms, 90 k-points, 720-point k-mesh for the density of states): 15 s on 16 vCPUs (Intel Xeon).", "r²SCAN+SOC single point with density of states (14 atoms, 90 k-points, 720-point k-mesh for the density of states): 5.9 min on 16 vCPUs (Intel Xeon).", "Together these used 3.1 vCPU-hours."]}}